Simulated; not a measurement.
{"formula": "C16H12ClNO3", "space_group": "P-1", "property": "electric field gradients and quadrupole couplings", "method": {"name": "r²SCAN+rVV10", "program": "dft", "known_error": "In our tests on 74 crystals, 83 quadrupole couplings of various elements lay typically 10% from the measured ones, and within 25% four times in five, though small ones can be far off."}, "notes": ["The gradients are for atoms at rest. Vzz is the tensor's principal value of largest size. A coupling is the size of eQVzz/h, for the isotope's tabulated quadrupole moment Q (Stone, IAEA, INDC(NDS)-0833, 2021). A site's number counts its element's sites in the structure's order.", "Our tests had no ²H, and no ¹⁴N in a molecule. Where water or a CH₃, NH₃ or NH₄ group turns, a measured coupling is an average, and can be far smaller.", "The remaining notes are on the crystal's structure and ground state.", "In a crystal of molecules, the gap in r²SCAN+rVV10 was typically 35 to 45% narrower than by G₀W₀ in our tests."], "caution": "Some of these results are doubtful; see the notes after them.", "values": {"sites": {"C1": {"Vzz_1e21_V_per_m2": 2.9, "asymmetry": 0.15}, "C2": {"Vzz_1e21_V_per_m2": -3.85, "asymmetry": 0.45}, "C3": {"Vzz_1e21_V_per_m2": 2.29, "asymmetry": 0.2}, "C4": {"Vzz_1e21_V_per_m2": 2.75, "asymmetry": 0.27}, "C5": {"Vzz_1e21_V_per_m2": -3.18, "asymmetry": 0.05}, "C6": {"Vzz_1e21_V_per_m2": 3.24, "asymmetry": 0.11}, "C7": {"Vzz_1e21_V_per_m2": 2.62, "asymmetry": 0.29}, "C8": {"Vzz_1e21_V_per_m2": 2.56, "asymmetry": 0.09}, "C9": {"Vzz_1e21_V_per_m2": 3.83, "asymmetry": 0.52}, "C10": {"Vzz_1e21_V_per_m2": 1.72, "asymmetry": 0.72}, "C11": {"Vzz_1e21_V_per_m2": 2.12, "asymmetry": 0.41}, "C12": {"Vzz_1e21_V_per_m2": 3.37, "asymmetry": 0.04}, "C13": {"Vzz_1e21_V_per_m2": 2.86, "asymmetry": 0.11}, "C14": {"Vzz_1e21_V_per_m2": 2.74, "asymmetry": 0.26}, "C15": {"Vzz_1e21_V_per_m2": 0.62, "asymmetry": 0.27}, "C16": {"Vzz_1e21_V_per_m2": 4.9, "asymmetry": 0.13}, "H1": {"Vzz_1e21_V_per_m2": 2.87, "asymmetry": 0.18, "isotope": "2H", "quadrupole_coupling_size_MHz": 0.198, "highest_NQR_line_MHz": 0.157}, "H2": {"Vzz_1e21_V_per_m2": 2.86, "asymmetry": 0.06, "isotope": "2H", "quadrupole_coupling_size_MHz": 0.198, "highest_NQR_line_MHz": 0.151}, "H3": {"Vzz_1e21_V_per_m2": 2.92, "asymmetry": 0.06, "isotope": "2H", "quadrupole_coupling_size_MHz": 0.202, "highest_NQR_line_MHz": 0.155}, "H4": {"Vzz_1e21_V_per_m2": 2.84, "asymmetry": 0.07, "isotope": "2H", "quadrupole_coupling_size_MHz": 0.196, "highest_NQR_line_MHz": 0.15}, "H5": {"Vzz_1e21_V_per_m2": 2.85, "asymmetry": 0.07, "isotope": "2H", "quadrupole_coupling_size_MHz": 0.197, "highest_NQR_line_MHz": 0.151}, "H6": {"Vzz_1e21_V_per_m2": 2.82, "asymmetry": 0.07, "isotope": "2H", "quadrupole_coupling_size_MHz": 0.195, "highest_NQR_line_MHz": 0.15}, "H7": {"Vzz_1e21_V_per_m2": 2.85, "asymmetry": 0.07, "isotope": "2H", "quadrupole_coupling_size_MHz": 0.197, "highest_NQR_line_MHz": 0.152}, "H8": {"Vzz_1e21_V_per_m2": 2.7, "asymmetry": 0.05, "isotope": "2H", "quadrupole_coupling_size_MHz": 0.187, "highest_NQR_line_MHz": 0.142}, "H9": {"Vzz_1e21_V_per_m2": 2.64, "asymmetry": 0.05, "isotope": "2H", "quadrupole_coupling_size_MHz": 0.182, "highest_NQR_line_MHz": 0.139}, "H10": {"Vzz_1e21_V_per_m2": 2.88, "asymmetry": 0.04, "isotope": "2H", "quadrupole_coupling_size_MHz": 0.199, "highest_NQR_line_MHz": 0.151}, "H11": {"Vzz_1e21_V_per_m2": 3.46, "asymmetry": 0.16, "isotope": "2H", "quadrupole_coupling_size_MHz": 0.239, "highest_NQR_line_MHz": 0.189}, "H12": {"Vzz_1e21_V_per_m2": 2.9, "asymmetry": 0.06, "isotope": "2H", "quadrupole_coupling_size_MHz": 0.2, "highest_NQR_line_MHz": 0.153}, "O1": {"Vzz_1e21_V_per_m2": -12.6, "asymmetry": 0.56, "isotope": "17O", "quadrupole_coupling_size_MHz": 7.79, "highest_NQR_line_MHz": 2.22}, "O2": {"Vzz_1e21_V_per_m2": -17.7, "asymmetry": 0.26, "isotope": "17O", "quadrupole_coupling_size_MHz": 11.0, "highest_NQR_line_MHz": 3.25}, "O3": {"Vzz_1e21_V_per_m2": 16.9, "asymmetry": 0.97, "isotope": "17O", "quadrupole_coupling_size_MHz": 10.5, "highest_NQR_line_MHz": 2.79}, "N": {"Vzz_1e21_V_per_m2": -6.02, "asymmetry": 0.31, "isotope": "14N", "quadrupole_coupling_size_MHz": 2.98, "highest_NQR_line_MHz": 2.46}, "Cl": {"Vzz_1e21_V_per_m2": 34.4, "asymmetry": 0.16, "Vzz_axis": "towards a neighbouring C", "isotope": "35Cl", "quadrupole_coupling_size_MHz": 68.0, "highest_NQR_line_MHz": 34.2}}}, "structure": {"cell": {"a": 6.936, "b": 7.586, "c": 12.878, "alpha": 99.2, "beta": 101.5, "gamma": 96.15}, "sites": [["C", "2i", 0.0162, 0.1083, 0.3248], ["C", "2i", 0.0396, 0.7775, 0.0272], ["C", "2i", 0.0714, 0.9576, 0.3665], ["C", "2i", 0.0705, 0.6855, 0.9311], ["C", "2i", 0.0793, 0.1635, 0.6186], ["C", "2i", 0.0913, 0.411, 0.1449], ["C", "2i", 0.1488, 0.2261, 0.9503], ["C", "2i", 0.1811, 0.8627, 0.6984], ["C", "2i", 0.2396, 0.4012, 0.5689], ["C", "2i", 0.2783, 0.1366, 0.6405], ["C", "2i", 0.2838, 0.414, 0.1264], ["C", "2i", 0.3096, 0.3216, 0.028], ["C", "2i", 0.3302, 0.9848, 0.6791], ["C", "2i", 0.3995, 0.2838, 0.6054], ["C", "2i", 0.4202, 0.6097, 0.3126], ["C", "2i", 0.4592, 0.5092, 0.2098], ["H", "2i", 0.0683, 0.6375, 0.4584], ["H", "2i", 0.0639, 0.4842, 0.2188], ["H", "2i", 0.1313, 0.2052, 0.3116], ["H", "2i", 0.1683, 0.1555, 0.8739], ["H", "2i", 0.2184, 0.6862, 0.9159], ["H", "2i", 0.2264, 0.9417, 0.3907], ["H", "2i", 0.2194, 0.7432, 0.7291], ["H", "2i", 0.3127, 0.7017, 0.2938], ["H", "2i", 0.3488, 0.5113, 0.3522], ["H", "2i", 0.4578, 0.3256, 0.0126], ["H", "2i", 0.4598, 0.6946, 0.5104], ["H", "2i", 0.4828, 0.9578, 0.6916], ["O", "2i", 0.2696, 0.5379, 0.5302], ["O", "2i", 0.3707, 0.4971, 0.8019], ["O", "2i", 0.4622, 0.208, 0.5114], ["N", "2i", 0.0619, 0.3224, 0.5769], ["Cl", "2i", 0.2458, 0.8964, 0.1209]], "relaxed_in": "r²SCAN+rVV10", "starting_structure": "a measured one from the Crystallography Open Database"}, "ground_state": {"method": "r²SCAN+rVV10", "program": "dft", "energy_above_hull_meV_per_atom": 245, "magnetic_order": "none"}, "notes_on_the_results": {"notes": ["By Löwdin's projections, Cl's p orbital along the axis of Vzz holds 1.28 electrons, and the two across it 1.93 each on average. These counts move charge from anions to cations, so they compare only between sites with like neighbours, and to about 0.03 electron. In our tests such counts followed large changes of a gradient, but not always those of about 10%.", "Where the asymmetry is near 1, Vzz's sign and axis say little."]}, "run_times": {"this_property": ["r²SCAN+rVV10 single point with electric field gradients (66 atoms, 72 k-points): 48 s on 16 vCPUs (Intel Xeon).", "r²SCAN+rVV10 single point (66 atoms, 72 k-points): 72 s on 16 vCPUs (Intel Xeon).", "Together these used 32 vCPU-minutes."]}}